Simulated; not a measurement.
{"formula": "Cd(IO3)2", "space_group": "P2_12_12_1", "property": "refractive index and optical absorption", "method": {"name": "r²SCAN+rVV10 by independent particles, moved to HSE06's gap, without excitons, local fields, phonons or spin–orbit coupling", "program": "dft", "known_error": "In our tests on 54 crystals with direct gaps over 1.2 eV, it missed the refractive index measured below the gap by 3% on average, while Abbe numbers were about a quarter too high, and absorption near the edge was often only half the measured."}, "notes": ["Local fields would lower the index and the absorption most for light polarised perpendicular to its layers. In our tests on four layered semiconductors, that index less the one within the layers was 0.2 to 0.6 too high, so a large birefringence may be half the real one, and a small one many times too small or of the wrong sign. If p, d or f levels of I form a band edge, spin–orbit coupling mixes them, which can brighten a weak or forbidden transition, though not one that parity forbids.", "The remaining notes are on the crystal's structure and ground state.", "A real form can lie above another if it is made at high pressure or temperature. DFT can also misrank two forms, as r²SCAN puts rutile above anatase, and hcp Co above bcc.", "The gap in r²SCAN+rVV10 is typically 20 to 30% too narrow, by our tests."], "caution": "Some of these results are doubtful; see the notes after them.", "values": {"refractive_index_at_long_wavelengths": 2.03, "electronic_permittivity": 4.11, "refractive_index_at_589_nm": 2.08, "refractive_index_at_589_nm_by_polarisation": {"along a": 2.07, "along b": 2.11, "along c": 2.07}, "birefringence_at_long_wavelengths": 0.036, "birefringence_at_589_nm": 0.041, "abbe_number": 25, "onset_of_direct_absorption_at_1_per_μm_eV": 4.8, "onset_above_band_gap_eV": 0.14, "onset_of_direct_absorption_at_10_per_μm_eV": 4.95, "direct_absorption_at_589_nm_per_μm": 0, "efficiency_of_an_ideal_solar_cell_0.5_μm_thick_by_direct_absorption_percent": 0.0}, "structure": {"cell": {"a": 5.534, "b": 5.833, "c": 17.258}, "sites": [["Cd", "4a", 0.2071, 0.1744, 0.0936], ["I", "4a", 0.0367, 0.86, 0.9226], ["I", "4a", 0.2492, 0.7239, 0.2896], ["O", "4a", 0.0176, 0.0411, 0.2095], ["O", "4a", 0.0431, 0.4749, 0.837], ["O", "4a", 0.0449, 0.6039, 0.5156], ["O", "4a", 0.108, 0.4936, 0.6627], ["O", "4a", 0.1388, 0.8786, 0.3759], ["O", "4a", 0.2237, 0.1852, 0.5478]], "relaxed_in": "r²SCAN+rVV10", "starting_structure": "a measured one from the Crystallography Open Database"}, "ground_state": {"method": "r²SCAN+rVV10", "program": "dft", "energy_above_hull_meV_per_atom": 6, "magnetic_order": "none"}, "notes_on_the_results": {"notes": ["Every transition is moved up by 0.96 eV, which makes the least direct gap 4.79 eV, as in HSE06. The band gap in HSE06 is 4.67 eV, and without phonons nothing is absorbed between the two.", "The transition across r²SCAN+rVV10's least direct gap, at Γ, is forbidden or nearly so: its Kane energy 2|p|²/m is under 0.01 eV. The first transition at that point whose mean Kane energy is 1 eV or more lies 0.07 eV higher.", "The polarisations' onsets lie close together: their spread, from where one reaches 1 per μm to where all do, is 0.03 eV.", "Up to 12 eV, the mean ε₂, smoothed by 0.1 eV, has a peak of 6.1 at 6.3 eV.", "Spin–orbit coupling, which is left out, narrows the least direct gap by 0.07 eV, and may move the onsets by as much.", "The onsets share the error of HSE06's gap. In our tests on crystals other than halides to which it gave 4 to 6 eV, HSE06 missed 14 measured band gaps by 0.4 eV on average, nearly always too narrow, and 28 edges of absorption by as much, either way.", "The remaining notes are on the crystal's structure and ground state.", "The crystal lies 6 meV per atom above another structure of this formula, one from the Materials Project in space group Pca2_1."]}, "run_times": {"this_property": ["HSE06 single point with band energies (36 atoms, 12 k-points, bands at 7 k-points): 84 s on 16 vCPUs (AMD EPYC).", "r²SCAN+rVV10 single point with independent-particle optics (36 atoms, 32 k-points, 16-point k-mesh for the optics, 295 bands, k·p interpolation between the k-points): 63 s on 16 vCPUs (AMD EPYC).", "r²SCAN+rVV10 single point with independent-particle optics (36 atoms, 32 k-points, 1 k-point for the optics, 65 empty bands): 54 s on 16 vCPUs (AMD EPYC).", "Together these used 54 vCPU-minutes."]}}